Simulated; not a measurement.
{"formula": "Ba2Sr2Fe4O11", "space_group": "Cmmm", "property": "magnetic moments under pressure", "method": {"name": "r²SCAN+U (U = 2.5 eV on Fe), from cells of slightly less and more volume with the shape and atoms relaxed, at 0 K", "program": "dft", "known_error": "In our tests of r²SCAN on three strongly magnetic metals, the net moment's fall with pressure was within 12% of the measured one in two of them, but three times too small in YFe₂, and in 29 crystals whose d ln m/d ln V was 1 or more, another meta-GGA found no magnetic order in half, and typically differed by a factor of two in the rest."}, "notes": ["The remaining notes are on the crystal's structure and ground state.", "r²SCAN+U can choose the wrong magnetic order, or give one to a crystal that really has none."], "caution": "The crystal's structure or ground state is in some doubt; see the notes after the results.", "structure": {"cell": {"a": 7.928, "b": 15.663, "c": 3.902}, "sites": [["Ba", "4e", 0.25, 0.25, 0], ["Sr", "4g", 0.2653, 0, 0], ["Fe", "4j", 0, 0.1295, 0.5], ["Fe", "4j", 0, 0.3776, 0.5], ["O", "2c", 0.5, 0, 0.5], ["O", "4i", 0, 0.1066, 0], ["O", "4i", 0, 0.3788, 0], ["O", "4j", 0, 0.2522, 0.5], ["O", "8q", 0.236, 0.1142, 0.5]], "relaxed_in": "r²SCAN+U (U = 2.5 eV on Fe)", "starting_structure": "a guess, made by putting other elements into another crystal's structure, and relaxing or resizing it with learned potentials"}, "values": {"log_moment_slope_with_log_volume": 0.11, "hydrostatic_bulk_modulus_GPa": 138}, "ground_state": {"method": "r²SCAN+U", "program": "dft", "energy_above_hull_meV_per_atom": 12, "magnetic_order": "antiferromagnetic"}, "notes_on_the_results": {"notes": ["With 2% less and more volume (steps of 0.02 in ln V), and the shape and atoms relaxed, in the same magnetic order, the pressure changes by +2.88 and −2.63 GPa, which is a bulk modulus of 138 GPa. Each 1% of volume changes a by 0.32%, b by 0.39% and c by 0.29%.", "The integral of the spin density's size, which is 0.93 μB per atom, changes by −0.21% when squeezed and by +0.21% when stretched, so d ln m/d ln V is 0.11.", "The remaining notes are on the crystal's structure and ground state.", "The crystal comes out as a metal with its U, which suits insulators: a U favours moments, and an order of charges or orbitals that would open a gap can be missed."]}, "run_times": {"this_property": ["r²SCAN+U relaxation in a fixed cell, 6 runs (38 atoms, 210 k-points, spin-polarised): from 1.7 min (4 steps) to 2.1 min (3 steps) on 16 vCPUs (AMD EPYC), summing to 12 min."]}}